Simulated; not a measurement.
{"molecule": "Si(OSiH3)", "what": "The cross section and rate for the ionisation of (siloxo)silicon by electrons, with its polarisability, in the gas", "formula": "H3OSi2", "ligands": {"OSiH3": "siloxo"}, "about": "Each species is calculated as one molecule in vacuum, in its lowest form found. Molecules are chosen to fill series, and some have never been made.", "series": ["The ions of M(OSiH3), in the gas", "The ions of SiX, in the gas", "The ions of SiHₙ(OSiH3), in the gas", "The ions of SiMeₙ(OSiH3), in the gas", "The ions of SiFₙ(OSiH3), in the gas", "The ions of SiClₙ(OSiH3), in the gas"], "method": {"structure": "The lowest form found of the neutral, a doublet, from starts that the learned potential OrbMol-v2 proposed. It was relaxed in ωB97X-D3(BJ), in PySCF.", "cross_section": "The binary-encounter-Bethe (BEB) model of Kim and Rudd (Phys. Rev. A 50, 3954), a formula with no fitted constant, on the binding and kinetic energies of Hartree–Fock orbitals from PySCF 2.15.1. Those are in def2-TZVP. The level with the largest share (96%) of the orbital that ωB97X-D3(BJ)'s ion lacks is moved to ωB97M-V's vertical ionisation energy, as is any that lies above that, and the others keep Hartree–Fock's energies, which are often too deep. The rates depend strongly on those levels, so they're rougher than the peak. It's the total over all the ions that a collision gives, but leaves out excitation followed by autoionisation. Orbitals of like energies are listed together. Atoms beyond Ne have that basis uncontracted, and SBKJC core potentials, after Huo and Kim (Chem. Phys. Lett. 319, 576). Ionisation from those cores is left out.", "on_G₀W₀'s_levels": "The same sum, on ωB97X-D3(BJ)'s orbitals in that basis, with their binding energies from PySCF's G₀W₀ (density-fitted, by analytic continuation), and with no level moved. Each estimates a band of the photoelectron spectrum, without spin–orbit coupling, though beyond about 20 eV a real band often breaks up into satellites. Levels that DFT puts deeper than 40 eV only keep DFT's energies, and are marked so. A level's make-up is Löwdin's, in the free atoms' orbitals. Each spin has levels of its own, which only roughly stand for the ion's multiplets.", "dipole_and_polarisability": "ωB97M-V without its VV10 term, in PySCF, with all electrons in x2c-TZVPPall and diffuse functions. The polarisability is the electronic part alone, from the dipole in small static fields."}, "checks_against_measurements": ["On 13 measured peak cross sections of main-group molecules (etchants, CO2 and halides of Si, Ga, Ge and Sn), BEB on Hartree–Fock's levels is off by a mean of 1.54 Å² (20.6%), and it misses the limits that were set beforehand (20% in values, 50% in their differences, and 85% of those with the right sign). Its mean signed error is -9.8%, and its largest is 3.71 Å². Its differences between related molecules are 38% off, and 10 of the 11 that are clearly not zero have the right sign. On those 13, BEB on G₀W₀'s levels is off by 22.7%, and misses the limits too. On 7 more (alcohols, oxides of nitrogen and C2H2), which are too few to judge, the two are off by 12.5% and 20.6%, or 16.1% and 19.5% with a rough value for SiMe4.", "The rates, and the cross sections away from the peak, aren't checked.", "On 240 measured photoelectron bands up to 20 eV, of 50 small closed-shell molecules with no metal (matched in order), G₀W₀ is off by a mean of 0.24 eV (1.6%) and at most 1.0 eV, which passes the limit of 3% that was set beforehand. On 58 measured first bands of closed shells, many with heavy atoms, G₀W₀ is off by a mean of 0.15 eV (1.3%) and at most 0.5 eV, which passes the limit of 3% that was set beforehand. Radicals' aren't checked.", "On 16 measured polarisabilities (of hydrides, halides, three metallocenes and OsO4), ωB97M-V is off by a mean of 0.31 Å³ (3.6%), which passes the limit of 6% that was set beforehand, as do its trends. It had no case like this one, so this counts as unchecked."], "vertical_ionisation_energy_eV": {"ωB97M-V": 6.52, "PBE0-D3(BJ)": 6.84, "r²SCAN-D4": 6.87, "B2GP-PLYP-D3(BJ)": 6.65, "CCSD(T)": 6.7}, "Hartree–Fock_orbitals_[binding_eV,kinetic_eV,electrons]": [[7.2, 15.6, 1, "moved to the ionisation energy"], [11.0, 16.5, 1], [12.6, 23.2, 1], [12.9, 24.2, 3], [13.2, 18.2, 1], [15.7, 43.3, 3], [16.2, 43.6, 1], [17.8, 27.2, 2], [21.3, 32.1, 2], [36.6, 71.3, 2], [559.8, 794.4, 2]], "BEB_cross_section_Å²": {"8 eV": 0.423, "10 eV": 0.941, "12 eV": 1.41, "15 eV": 2.49, "20 eV": 4.49, "30 eV": 7.17, "50 eV": 8.92, "70 eV": 9.04, "100 eV": 8.51, "200 eV": 6.46, "500 eV": 3.67, "1000 eV": 2.2}, "its_peak": {"eV": 62, "Å²": 9.08}, "BEB_rate_coefficient_for_Maxwellian_electrons_m³_per_s": {"kT = 2 eV": {"value": 1.1e-15, "with_the_methods'_highest_and_lowest_ionisation_energies": [8.3e-16, 1.1e-15]}, "kT = 3 eV": {"value": 4.7e-15, "with_the_methods'_highest_and_lowest_ionisation_energies": [4e-15, 4.7e-15]}, "kT = 5 eV": {"value": 2e-14, "with_the_methods'_highest_and_lowest_ionisation_energies": [1.8e-14, 2e-14]}, "kT = 10 eV": {"value": 7.9e-14, "with_the_methods'_highest_and_lowest_ionisation_energies": [7.5e-14, 7.9e-14]}}, "on_G₀W₀'s_levels": {"G₀W₀_levels_[binding_eV,kinetic_eV,electrons,make-up]": [[6.9, 16.6, 1, "91% Si 3p"], [11.2, 22.1, 1, "56% Si 3s, 21% Si 3p"], [12.0, 27.9, 1, "26% Si 3s, 25% O 2p"], [12.3, 28.3, 2, "49% H 1s, 26% O 2p"], [12.4, 25.0, 1, "47% H 1s, 22% Si 3p"], [12.7, 19.8, 1, "33% Si 3s, 29% H 1s"], [14.4, 40.2, 3, "61% O 2p, 23% Si 3p"], [14.6, 42.4, 1, "63% O 2p, 21% Si 3p"], [16.4, 28.3, 1, "30% O 2p, 29% H 1s"], [16.6, 25.7, 1, "32% Si 3s, 29% H 1s"], [19.5, 29.3, 2, "48% O 2p, 34% Si 3s"], [30.4, 71.6, 1, "76% O 2s"], [31.2, 71.7, 1, "76% O 2s"], [523.5, 793.8, 2, "100% O 1s", "DFT's"]], "BEB_cross_section_Å²": {"8 eV": 0.271, "10 eV": 0.73, "12 eV": 1.15, "15 eV": 2.38, "20 eV": 4.6, "30 eV": 7.47, "50 eV": 9.37, "70 eV": 9.53, "100 eV": 8.98, "200 eV": 6.83, "500 eV": 3.89, "1000 eV": 2.32}, "its_peak": {"eV": 63, "Å²": 9.56}, "BEB_rate_coefficient_for_Maxwellian_electrons_m³_per_s": {"kT = 2 eV": 8.3e-16, "kT = 3 eV": 4.1e-15, "kT = 5 eV": 1.9e-14, "kT = 10 eV": 8e-14}, "agreement": "Its first level, at 6.88 eV, is 6% above ωB97M-V's vertical ionisation energy. Its peak is 5% above that on Hartree–Fock's levels, and its rate at kT = 3 eV is 13% below theirs."}, "in_ωB97M-V": {"dipole_moment_D": 0.77, "mean_polarisability_Å³": 10.0}, "atoms_in_ωB97X-D3(BJ)_Å": "Si 0.000 0.000 0.000; Si 2.498 -0.452 1.788; O 1.373 -0.675 0.595; H 2.147 0.742 2.593; H 3.823 -0.265 1.156; H 2.514 -1.657 2.647", "run_times": ["ωB97X-D3(BJ) relaxations of a neutral species, with its vibrations, and its single points in four functionals and with spin–orbit coupling, and its ions at that structure, its Hartree–Fock orbitals and its dipole in small fields, in PySCF (6 atoms): 302 s on 4 vCPUs (AMD EPYC).", "ωB97X-D3(BJ) single points of a neutral and its cation, with the neutral's Hartree–Fock orbitals and G0W0 levels, in PySCF (6 atoms): 21 s on 4 vCPUs (AMD EPYC)."]}